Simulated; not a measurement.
{"formula": "Ti6TaBi", "space_group": "Amm2", "property": "magnetic moments under pressure", "method": {"name": "r²SCAN, from cells of slightly less and more volume with the shape and atoms relaxed, at 0 K", "program": "dft", "known_error": "In our tests of r²SCAN on three strongly magnetic metals, the net moment's fall with pressure was within 12% of the measured one in two of them, but three times too small in YFe₂, and in 29 crystals whose d ln m/d ln V was 1 or more, another meta-GGA found no magnetic order in half, and typically differed by a factor of two in the rest."}, "notes": ["The values leave out spin–orbit coupling.", "The remaining notes are on the crystal's structure and ground state.", "r²SCAN can give a metal moments that are too large, or that the real one lacks, and can choose the wrong order."], "caution": "The crystal's structure or ground state is in some doubt; see the notes after the results.", "structure": {"cell": {"a": 4.687, "b": 6.571, "c": 9.51}, "sites": [["Ti", "2a", 0, 0, 0], ["Ti", "2b", 0.5, 0, 0.2312], ["Ti", "4d", 0, 0.2272, 0.2409], ["Ti", "4e", 0.5, 0.2438, 0.484], ["Ta", "2a", 0, 0, 0.4847], ["Bi", "2b", 0.5, 0, 0.7371]], "relaxed_in": "r²SCAN", "starting_structure": "a calculated one from the Alexandria database"}, "values": {"log_moment_slope_with_log_volume": 2.03, "hydrostatic_bulk_modulus_GPa": 111}, "ground_state": {"method": "r²SCAN", "program": "dft", "energy_above_hull_meV_per_atom": 58, "magnetic_order": "antiferromagnetic"}, "notes_on_the_results": {"notes": ["With 2% less and more volume (steps of 0.02 in ln V), and the shape and atoms relaxed, in the same magnetic order, the pressure changes by +2.30 and −2.12 GPa, which is a bulk modulus of 111 GPa. Each 1% of volume changes a by 0.34%, b by 0.32% and c by 0.33%.", "The integral of the spin density's size, which is 0.80 μB per atom, changes by −4.13% when squeezed and by +3.99% when stretched, so d ln m/d ln V is 2.03.", "The remaining notes are on the crystal's structure and ground state.", "A non-collinear magnetic order, of which none was calculated, is likely to be lower.", "In its magnetic order, a distortion shifts atoms by up to 0.02 Å, which is averaged out in the structure that is given."]}, "run_times": {"this_property": ["r²SCAN relaxation in a fixed cell, 9 runs (16 atoms, 320 k-points, spin-polarised): from 78 s (3 steps) to 4.8 min (4 steps) on 16 vCPUs, summing to 22 min."]}}